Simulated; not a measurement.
{"formula": "Mg2NH", "space_group": "I4_1/amd", "property": "electric field gradients and quadrupole couplings", "method": {"name": "r²SCAN", "program": "dft", "known_error": "In our tests on 74 crystals, 83 quadrupole couplings of various elements lay typically 10% from the measured ones, and within 25% four times in five, though small ones can be far off."}, "notes": ["The gradients are for atoms at rest. Vzz is the tensor's principal value of largest size. A coupling is the size of eQVzz/h, for the isotope's tabulated quadrupole moment Q (Stone, IAEA, INDC(NDS)-0833, 2021).", "Our tests had no ²H, and no ¹⁴N in a molecule. Where water or a CH₃, NH₃ or NH₄ group turns, a measured coupling is an average, and can be far smaller.", "The remaining notes are on the crystal's structure and ground state.", "The gap in r²SCAN is typically 20 to 30% too narrow, by our tests."], "caution": "The crystal's structure or ground state is in some doubt; see the notes after the results.", "structure": {"origin_choice": 2, "cell": {"a": 4.16, "c": 9.886}, "sites": [["Mg", "8e", 0, 0.25, 0.0908], ["N", "4a", 0, 0.75, 0.125], ["H", "4b", 0, 0.25, 0.375]], "relaxed_in": "r²SCAN", "starting_structure": "a guess, made by putting other elements into another crystal's structure, and relaxing or resizing it with learned potentials"}, "values": {"sites": {"Mg": {"Vzz_1e21_V_per_m2": -3.49, "asymmetry": 0.65, "isotope": "25Mg", "quadrupole_coupling_size_MHz": 16.8, "highest_NQR_line_MHz": 4.71}, "N": {"Vzz_1e21_V_per_m2": -0.42, "asymmetry": 0.0, "Vzz_axis": "along c (towards a neighbouring Mg)", "isotope": "14N", "quadrupole_coupling_size_MHz": 0.208, "highest_NQR_line_MHz": 0.156}, "H": {"Vzz_1e21_V_per_m2": -0.32, "asymmetry": 0.0, "isotope": "2H", "quadrupole_coupling_size_MHz": 0.022, "highest_NQR_line_MHz": 0.017}}}, "ground_state": {"method": "r²SCAN", "program": "dft", "energy_above_hull_meV_per_atom": 0, "magnetic_order": "none"}, "notes_on_the_results": {"notes": ["By Löwdin's projections, N's p orbital along the axis of Vzz holds 1.73 electrons, and the two across it 1.70 each on average. These counts move charge from anions to cations, so they compare only between sites with like neighbours, and to about 0.03 electron. In our tests an imbalance of under 0.2 electron followed the gradient poorly.", "The remaining notes are on the crystal's structure and ground state.", "Learned potentials relaxed some other structures of this formula and put them higher, and DFT didn't calculate them, so one may still be lower."]}, "run_times": {"this_property": ["r²SCAN single point with electric field gradients (8 atoms, 512 k-points): 7 s on 4 vCPUs (Intel Xeon).", "r²SCAN single point (8 atoms, 512 k-points): 6 s on 4 vCPUs (AMD EPYC).", "Together these used 52 vCPU-seconds."]}}